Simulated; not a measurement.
{"fragment": "H", "formula": "H", "covered_by": "H*, 14 in the cell, or 13.9 a nm²", "face": "Rh(111)", "about": "Part of a network of reactions for the thermal atomic layer deposition of Rh on itself. The slab was cut from the crystal at rev-vdW-DF2's lattice (a = 3.811 Å), and is 6.6 Å thick, with its lowest 50% of atoms held. In rev-vdW-DF2's tests of this slab with Cl, CO and an adatom, a finer k-mesh than the energies' moved an energy of adsorption by up to 0.01 eV (0.6%), a wider cell (where the site was the same) by 0.04 eV (2.1%), and more held layers by 0.06 eV (3.0%), where the percentages are of those energies' mean size. The clean slab has no moment in rev-vdW-DF2, but r²SCAN+rVV10 has a magnetic state that is 3 meV an atom lower, which isn't used.", "method": "Plane-wave PAW DFT in our DFT code. rev-vdW-DF2 made the structures and vibrations, from starts that learned potentials proposed, and r²SCAN+rVV10, optB88-vdW and RPBE are single points on those structures. optB88-vdW is close kin to rev-vdW-DF2, so their agreement shows little. RPBE has no dispersion, so it binds large fragments too weakly, to the slab and to each other. A star marks what is adsorbed. Energies are electronic, with no zero-point energy unless they say so. PET-MAD ran with D3 dispersion. The slab is Rh64, with its lowest 32 atoms held, in a cell of 1.01 nm² by 20 Å, with a dipole correction. Its k-mesh is 2×2 shifted for structures and 3×3 shifted for energies, which are extrapolated from a Gaussian smearing of 0.2 eV. Each energy had a search for lower electronic states. rev-vdW-DF2's also tested for a magnet, and the other methods have spin only where it found one. In a bond or a structure the slab's atoms are marked (s) and the layer's (l), and z is from the slab's highest atom under the layer alone. Atoms count as bonded within 1.22 times the sum of their covalent radii plus 0.1 Å, and hollows of different stacking aren't told apart. Wavenumbers are with the slab held still, so by the reduced mass the stretch of a bond to one of its atoms is too low, by up to about half where that atom is much the lighter. The layer is held still too, so the stretch of a heavy atom's bond to one of its light atoms can be several times too low. The layer's copies are spectators, and whatever the equation names is added to them. Every structure has that same count, which stay whole on the slab but are arranged anew, and its energy is taken against the layer alone, as its own search arranged it, which needn't be the lowest way. What is added can squeeze the spectators into the rest of a small cell, which can cost more than on a wide face at this coverage. Only a metal atom that is added, bare or in a complex, may bond to spectators, and not if one of its ligands is their like. Any other bond to one counts as another species, and so as another step. Whether such a layer would form, or last at a process's temperature, isn't tested here.", "the_layer_alone_in_rev-vdW-DF2": {"copies_by_their_bonds": {"H to 3 Rh": 14}}, "known_errors": ["Against 9 binding energies of H, O and small molecules on Ru, Rh and Ir, derived from measurements, the mean absolute error was 0.33 eV (29% of the mean size) in rev-vdW-DF2, 0.49 (43%) in r²SCAN+rVV10, 0.33 (29%) in optB88-vdW and 0.29 (25%) in RPBE. In rev-vdW-DF2, all of them were too strong. RPBE's error is mostly that of NH₃ and two alkanes, which it binds too weakly or not at all. In rev-vdW-DF2, 7 differences between them of over 0.2 eV (0.61 on average) were 25% off, and 100% had the right sign. So rev-vdW-DF2 missed our pass mark (0.2 eV and 25%, with differences under 50% off and 85% right in sign). Trends between faces are barely tested. No measured case had a halogen, a precursor or a large ligand, or was on Mo or a compound.", "That check is of clean faces. Among spectators only two values were checked, water's binding among O on Ru and CO's barrier to burning among O on Rh (with 0.44 of a layer, against the measured 0.5), and the mean absolute error was 0.18 eV (20% of the mean size) in rev-vdW-DF2, 0.33 (37%) in r²SCAN+rVV10, 0.18 (21%) in optB88-vdW and 0.27 (30%) in RPBE. These are too few for a pass.", "A lower arrangement may exist. A fragment that is no step's reactant has seldom had such a start.", "Of 161 random states and tops on covered faces, a search twice as long from another seed found one lower by over 0.1 eV for 29 (18%), by 1.12 eV at most, and only a higher one for 25. It found one for 1 of the 2 that had none.", "In 14 random cases with no spin in the narrower cells, VASP's r²SCAN+rVV10 gave the saddles' heights over their two ends within 0.008 eV of this program's on average (1.0% of their mean size), and 0.04 eV at worst."], "search": "The learned potential PET-MAD relaxed 56 starts, and then 32 changes to the lowest. Another learned potential relaxed the lowest again. DFT relaxed 2 of the proposed structures.", "reaction": "0.5 H2(g) → H*", "its_energy_eV": {"covered": {"rev-vdW-DF2": -0.47, "r²SCAN+rVV10": -0.6, "optB88-vdW": -0.4, "RPBE": -0.32, "range": "0.28 eV, 63% of their mean size (0.20 eV without RPBE)", "signs": "agree"}, "clean": {"rev-vdW-DF2": -0.52, "r²SCAN+rVV10": -0.64, "optB88-vdW": -0.46, "RPBE": -0.37}}, "rise_from_the_clean_face_eV": {"rev-vdW-DF2": 0.05, "r²SCAN+rVV10": 0.04, "optB88-vdW": 0.06, "RPBE": 0.06, "range": "0.02 eV, of values near zero (0.02 eV without RPBE)", "signs": "agree"}, "in_rev-vdW-DF2": {"bonded": "H to 3 Rh", "bonded_on_the_clean_face": "H to 3 Rh", "bonds_to_the_slab_Å": {"H1–Rh(s)": [1.82, 1.84, 1.85]}, "bader_charge_e": -0.14, "work_function_eV": {"the_layer_alone": 5.43, "with_it": 5.42}, "wavenumbers_cm-1": "770 813 1157", "to_the_nearest_spectators_Å": ["H1–H(l) 2.67", "H1–H(l) 2.68", "H1–H(l) 2.70"], "structure_Å": "H1 0.00 0.00 0.96; Rh(s) -0.01 -1.54 -0.01; Rh(s) -1.37 0.78 0.00; Rh(s) 1.35 0.77 -0.04; H(l) 1.33 -2.31 0.96; H(l) 1.34 2.32 0.96; H(l) -1.36 2.33 0.97"}, "run_times": ["a search for a fragment's layers with the learned potential PET-MAD (88 atoms): 686 s on 16 vCPUs (AMD EPYC).", "anneals by molecular dynamics, and relaxations with a learned potential, and not DFT (78 atoms): 81 s on one shared H100.", "relaxations with a learned potential, and not DFT, 2 runs (78 to 79 atoms): 1 s each on one shared H100.", "rev-vdW-DF2 relaxation of a slab in our DFT code, 6 runs (78 to 79 atoms): 23 to 92 s each on 16 vCPUs (AMD EPYC, Intel Xeon).", "rev-vdW-DF2 single point on a slab in our DFT code, with a search for lower electronic states, 4 runs (78 to 79 atoms): 16 to 244 s each on 16 vCPUs (AMD EPYC).", "a search for a fragment's poses with the learned potential PET-MAD (65 atoms): 43 s on 16 vCPUs (AMD EPYC).", "a search for a fragment's poses among spectators with the learned potential PET-MAD (79 atoms): 111 s on 16 vCPUs (AMD EPYC).", "r²SCAN+rVV10 single point on a slab in our DFT code, with a search for lower electronic states, 2 runs (78 to 79 atoms): 92 to 95 s each on 16 vCPUs (AMD EPYC).", "optB88-vdW single point on a slab in our DFT code, with a search for lower electronic states, 2 runs (78 to 79 atoms): 36 to 37 s each on 16 vCPUs (AMD EPYC).", "RPBE single point on a slab in our DFT code, with a search for lower electronic states, 2 runs (78 to 79 atoms): 28 to 29 s each on 16 vCPUs (AMD EPYC).", "rev-vdW-DF2 force constants of an adsorbate by finite differences in our DFT code (79 atoms): 62 s on 16 vCPUs (AMD EPYC)."]}